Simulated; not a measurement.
{"formula": "Sc2Rh5InGe2", "space_group": "P4/mbm", "property": "Bader charges", "method": {"name": "r²SCAN, with Bader's analysis of the density", "program": "our DFT code", "known_error": "In our tests on over 100 crystals, our DFT code's and VASP's mean charges of an element differed by 0.01 e in the median, and by about 0.3 e at most, in perchlorates, where our DFT code's match a calculation with all the electrons."}, "notes": ["A Bader charge is not an oxidation state: in a salt it's usually smaller, and in an alloy it also counts how the atoms share the space.", "Our own script averages the atoms' charges, and gives any maximum of the density on a bond between two like atoms of a non-metal or metalloid to those atoms.", "Electrons between the atoms, as in an electride, count as an atom's unless the density has a maximum there."], "values": {"mean_charges_e": {"Sc": 1.68, "Rh": -0.8, "In": 0.49, "Ge": 0.08}, "mean_basin_volumes_Å3": {"Sc": 10.9, "Rh": 19.2, "In": 16.6, "Ge": 13.3}}, "structure": {"cell": {"a": 9.507, "c": 3.566}, "sites": [["Sc", "4g", 0.1731, 0.6731, 0], ["Rh", "2c", 0, 0.5, 0.5], ["Rh", "8j", 0.0713, 0.2098, 0.5], ["In", "2a", 0, 0, 0], ["Ge", "4g", 0.3746, 0.8746, 0]], "relaxed_in": "r²SCAN", "starting_structure": "a calculated one from the Alexandria database"}, "ground_state": {"method": "r²SCAN", "program": "our DFT code", "energy_above_hull_meV_per_atom": 61, "magnetic_order": "none"}, "run_times": {"this_property": ["Our DFT code, r²SCAN single point with Bader charges (20 atoms, 288 k-points): 38 s on 16 vCPUs (Intel Xeon)."]}}